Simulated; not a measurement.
{"formula": "Ba2Au3GaSn4", "space_group": "P-4m2", "property": "Bader charges", "method": {"name": "r²SCAN, with Bader's analysis of the density", "program": "our DFT code", "known_error": "In our tests on over 100 crystals, our DFT code's and VASP's mean charges of an element differed by 0.01 e in the median, and by about 0.3 e at most, in perchlorates, where our DFT code's match a calculation with all the electrons."}, "notes": ["Sites are numbered by element in the order of the structure's list, and are given only where an element's atoms differ by 0.05 e or more.", "A Bader charge is not an oxidation state: in a salt it's usually smaller, and in an alloy it also counts how the atoms share the space.", "Our own script averages the atoms' charges, and gives any maximum of the density on a bond between two like atoms of a non-metal or metalloid to those atoms.", "Electrons between the atoms, as in an electride, count as an atom's unless the density has a maximum there.", "The values leave out spin–orbit coupling."], "structure": {"cell": {"a": 4.831, "c": 11.302}, "sites": [["Ba", "2g", 0, 0.5, 0.244], ["Au", "1a", 0, 0, 0], ["Au", "2g", 0, 0.5, 0.6303], ["Ga", "1b", 0.5, 0.5, 0], ["Sn", "1c", 0.5, 0.5, 0.5], ["Sn", "1d", 0, 0, 0.5], ["Sn", "2g", 0, 0.5, 0.8724]], "relaxed_in": "r²SCAN", "starting_structure": "a calculated one from the Alexandria database"}, "values": {"mean_charges_e": {"Ba": 1.31, "Au": -1.04, "Ga": -0.13, "Sn": 0.16}, "charges_of_unlike_sites_e": {"Au1": -0.95, "Au2": -1.09, "Sn1": 0.28, "Sn2": 0.28, "Sn3": 0.04}, "mean_basin_volumes_Å3": {"Ba": 27.3, "Au": 28.5, "Ga": 21.8, "Sn": 25.5}}, "ground_state": {"method": "r²SCAN", "program": "our DFT code", "energy_above_hull_meV_per_atom": 0, "magnetic_order": "none"}, "run_times": {"this_property": ["Our DFT code, r²SCAN single point with Bader charges (10 atoms, 384 k-points): 47 s on 4 vCPUs (AMD EPYC)."]}}